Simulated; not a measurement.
{"formula": "La2O3", "space_group": "P-3m1", "property": "the elastic constants, and the bulk, shear and Young's moduli", "method": {"name": "small strains, starting from the crystal as relaxed in AM05", "program": "VASP 6.6.1", "run_in": "AM05", "as_run": ["VASP strained the relaxed crystal, in AM05."], "by_quantity": ["bulk modulus: AM05, Hill's mean"], "in_general": "The cell is strained slightly along each independent direction, its atoms are relaxed, and the elastic constants are read from the stresses, in the ground state's own method and magnetic order. The moduli are Hill's means for a dense polycrystal at 0 K. They say how a perfect crystal gives at first, and nothing of when it yields or breaks. Our DFT code, VASP or ABINIT gives the forces and stresses, and our own scripts fit the constants to them. Outside our DFT code they also relax the atoms, and they correct VASP's stress for its cutoff."}, "notes": ["VASP strained the relaxed crystal, in AM05."], "caution": "Some of these results are doubtful; see the notes after them.", "values": {"bulk_modulus_in_GPa": 119, "shear_modulus_in_GPa": 41, "Young's_modulus_in_GPa": 111}, "structure": {"cell": {"a": 3.907, "c": 6.064}, "sites": [["La", "2d", "1/3", "2/3", 0.2463], ["O", "1a", 0, 0, 0], ["O", "2d", "1/3", "2/3", 0.6455]], "relaxed_in": "AM05", "starting_structure": "a calculated one from the Materials Project"}, "notes_on_the_results": {"notes": ["Elastic constants in GPa (atoms relaxed under strains of about 1%, x along a and y in the plane of a and b): C₁₁ = 209, C₁₂ = 126, C₁₃ = 82.5, C₃₃ = 130, C₄₄ = 61.4, C₁₄ = 31.6.", "A polycrystal, by Hill's mean: bulk modulus 119 GPa, shear modulus 41.1 GPa, Young's modulus 111 GPa, Poisson's ratio 0.35. The crystal is so anisotropic that the mean is only a rough guide, since Reuss's and Voigt's bounds put the shear modulus between 32.0 and 50.2 GPa."]}, "run_times": {"this_calculation": ["The learned potential PET-OMat, finite-difference Hessian to precondition DFT's relaxation, 4 runs (5 atoms): 12 s each on 4 vCPUs (AMD EPYC), summing to 48 s.", "VASP, AM05 relaxation in a fixed cell for the elastic constants, 4 runs (5 atoms, 288 k-points, 3 steps): 79 s to 2.0 min each on 16 vCPUs (AMD EPYC), summing to 6.3 min.", "Together these used 1.7 vCPU-hours."]}}